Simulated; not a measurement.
{"formula": "Pb3Bi2S6", "space_group": "C2/m", "property": "phonon spectrum", "method": {"name": "harmonic phonons by finite displacements in r²SCAN+rVV10", "program": "The DFT code for the forces and phonopy 4.13 for the interpolation, with our own scripts for the force constants and sums", "known_error": "In our tests of r²SCAN on insulators without moments, the highest optical frequency at Γ, without any longitudinal shift, was typically 1.3% from the measured one (91 crystals) and the entropy at 298 K 1.2% (62), with nine in ten within about 6 and 4%, but one soft polar mode was 30% too low."}, "notes": ["The force constants are from frozen waves at 6 distinct wavevectors, on a superlattice that is at least 8 Å across.", "The LO–TO splitting is from Born charges and ε∞ found by perturbation theory with r²SCAN.", "The sums over the modes are given whether or not the crystal survives to each temperature, and leave out anharmonicity and thermal expansion.", "An instability between the calculated wavevectors could be missed, as could a weak one to a uniform strain.", "The Debye temperature is that of a Debye spectrum with the same mean frequency, and can lie far from the usual one, which rests on the sound waves.", "The dispersion's lines are in the reciprocal axes of the conventional cell, and run from Γ up to the wave that doubles the primitive cell. A point with * is interpolated, which is least sure for the lowest branches, and can make a real mode imaginary. At ζ = 0 the longitudinal modes have their shift for that direction. On a superlattice under 10 Å across, a low mode with * can be off by half or more, as one was in our test of HfVGe. Here the interpolation may well make the lowest modes too soft.", "Wavevectors q are in the reciprocal axes of the conventional cell.", "The vibrations are calculated without spin–orbit coupling, which can shift them with such heavy atoms.", "The remaining notes are on the crystal's structure and ground state.", "The ground state's two gaps alone don't show whether spin–orbit coupling has inverted the bands.", "Without spin–orbit coupling, the gap in r²SCAN+rVV10 of a compound of Pb, Bi or Po can be far wider than the real one, as it is in PbTe and Bi₂Te₃.", "With spin–orbit coupling a gap in r²SCAN+rVV10 is usually too narrow, unless the bands are inverted, so it needn't be nearer the real one than the gap without."], "caution": "Some of these results are doubtful; see the notes after them.", "structure": {"cell": {"a": 13.523, "b": 4.074, "c": 20.939, "beta": 92.71}, "sites": [["Pb", "4i", 0.0775, 0, 0.3643], ["Pb", "4i", 0.1742, 0, 0.7639], ["Pb", "4i", 0.3643, 0, 0.0456], ["Bi", "4i", 0.0959, 0, 0.1352], ["Bi", "4i", 0.3589, 0, 0.4506], ["S", "2a", 0, 0, 0], ["S", "2c", 0, 0, 0.5], ["S", "4i", 0.1829, 0, 0.2504], ["S", "4i", 0.266, 0, 0.8977], ["S", "4i", 0.2697, 0, 0.5822], ["S", "4i", 0.4356, 0, 0.3358], ["S", "4i", 0.464, 0, 0.1637]], "relaxed_in": "r²SCAN+rVV10", "starting_structure": "a calculated one from the Materials Project"}, "values": {"has_imaginary_modes": false, "highest_frequency_cm-1": 291, "optical_frequencies_at_gamma_cm-1": [17, 23, 23, 29, 34, 35, 38, 41, 41, 47, 48, 49, 50, 52, 53, 54, 56, 58, 63, 69, 72, 73, 77, 80, 83, 86, 90, 98, 100, 108, 112, 118, 135, 136, 137, 138, 150, 157, 160, 164, 168, 170, 175, 186, 189, 200, 202, 206, 213, 215, 215, 217, 220, 223, 229, 240, 248, 248, 251, 262, 267, 279, 291], "frequencies_at_zone_boundary_cm-1": {"q = (0, 0, 1/2)": [10, 11, 14, 14, 24, 24, 25, 33, 35, 35, 38, 41, 47, 49, 49, 50, 53, 54, 54, 58, 59, 67, 69, 71, 76, 76, 80, 86, 86, 91, 97, 105, 108, 109, 120, 129, 137, 141, 145, 154, 157, 166, 166, 171, 175, 186, 188, 190, 202, 204, 214, 214, 215, 217, 220, 223, 228, 234, 241, 246, 252, 253, 262, 271, 291, 291], "q = (1, 0, 0)": [28, 29, 30, 33, 35, 36, 36, 38, 38, 40, 40, 40, 42, 42, 42, 43, 44, 47, 49, 50, 63, 73, 73, 75, 77, 80, 87, 88, 93, 104, 104, 116, 122, 126, 127, 131, 133, 139, 140, 147, 154, 156, 158, 169, 172, 177, 185, 193, 202, 206, 213, 213, 213, 217, 224, 225, 229, 239, 250, 253, 258, 259, 264, 265, 278, 284], "q = (1, 0, 1/2)": [29, 29, 30, 32, 35, 36, 36, 39, 40, 40, 40, 41, 41, 41, 42, 42, 44, 46, 49, 50, 63, 70, 75, 76, 79, 79, 85, 92, 94, 101, 104, 115, 123, 126, 128, 130, 132, 139, 141, 148, 149, 157, 160, 167, 173, 177, 189, 190, 204, 206, 211, 213, 214, 217, 222, 225, 231, 239, 251, 252, 256, 261, 263, 265, 280, 283], "q = (1/2, 1/2, 0)": [39, 41, 42, 42, 42, 46, 46, 48, 50, 50, 51, 52, 53, 53, 54, 55, 55, 57, 58, 60, 68, 72, 80, 85, 86, 91, 93, 102, 103, 104, 105, 109, 120, 122, 122, 128, 128, 131, 142, 145, 157, 162, 172, 175, 181, 181, 189, 192, 193, 200, 206, 208, 208, 210, 214, 215, 219, 222, 225, 235, 235, 244, 249, 259, 274, 275], "q = (1/2, 1/2, 1/2)": [40, 40, 41, 42, 44, 46, 47, 47, 48, 50, 51, 52, 52, 53, 54, 55, 56, 57, 58, 60, 68, 72, 81, 85, 86, 90, 94, 102, 102, 105, 106, 108, 119, 121, 126, 126, 129, 133, 141, 144, 157, 164, 170, 178, 180, 182, 188, 189, 196, 200, 205, 208, 209, 210, 213, 215, 219, 222, 229, 232, 237, 242, 250, 259, 274, 275]}, "dispersion_cm-1": {"(ζ, 0, 0)": {"ζ = 0": [0, 0, 0, 17, 23, 23, 29, 34, 35, 40, 41, 41, 47, 48, 49, 50, 53, 53, 55, 56, 58, 64, 69, 72, 77, 80, 81, 83, 87, 90, 100, 108, 110, 112, 131, 136, 137, 137, 150, 157, 159, 164, 168, 170, 175, 180, 186, 200, 202, 205, 213, 214, 215, 217, 220, 223, 228, 240, 245, 248, 250, 256, 262, 267, 280, 291], "ζ = 1/2*": [21, 23, 24, 24, 29, 31, 34, 34, 38, 39, 41, 43, 47, 47, 47, 48, 53, 53, 55, 55, 56, 59, 61, 67, 81, 85, 87, 96, 97, 103, 105, 115, 119, 125, 126, 133, 137, 138, 147, 150, 154, 162, 164, 168, 170, 173, 184, 189, 200, 204, 208, 212, 215, 218, 222, 224, 228, 237, 249, 252, 258, 259, 265, 268, 280, 286], "ζ = 1": [28, 29, 30, 33, 35, 36, 36, 38, 38, 40, 40, 40, 42, 42, 42, 43, 44, 47, 49, 50, 63, 73, 73, 75, 77, 80, 87, 88, 93, 104, 104, 116, 122, 126, 127, 131, 133, 139, 140, 147, 154, 156, 158, 169, 172, 177, 185, 193, 202, 206, 213, 213, 213, 217, 224, 225, 229, 239, 250, 253, 258, 259, 264, 265, 278, 284]}, "(0, ζ, 0)": {"ζ = 0": [0, 0, 0, 17, 23, 23, 29, 34, 35, 38, 41, 41, 47, 48, 50, 50, 52, 53, 55, 56, 58, 63, 69, 72, 73, 77, 83, 84, 90, 98, 100, 108, 112, 118, 135, 136, 137, 138, 150, 157, 160, 162, 168, 170, 175, 186, 189, 200, 202, 206, 213, 215, 215, 217, 220, 220, 229, 240, 248, 248, 251, 251, 262, 267, 279, 291], "ζ = 1/2*": [39, 40, 40, 42, 44, 46, 47, 48, 50, 51, 51, 52, 54, 54, 55, 56, 56, 57, 60, 60, 67, 72, 73, 79, 90, 92, 98, 99, 106, 108, 113, 117, 121, 126, 126, 128, 133, 138, 140, 147, 148, 161, 166, 174, 180, 180, 185, 185, 191, 193, 196, 204, 211, 212, 214, 217, 219, 221, 226, 236, 240, 247, 249, 262, 274, 276], "ζ = 1": [28, 29, 30, 33, 35, 36, 36, 38, 38, 40, 40, 40, 42, 42, 42, 43, 44, 47, 49, 50, 63, 73, 73, 75, 77, 80, 87, 88, 93, 104, 104, 116, 122, 126, 127, 131, 133, 139, 140, 147, 154, 156, 158, 169, 172, 177, 185, 193, 202, 206, 213, 213, 213, 217, 224, 225, 229, 239, 250, 253, 258, 259, 264, 265, 278, 284]}, "(0, 0, ζ)": {"ζ = 0": [0, 0, 0, 17, 23, 23, 29, 34, 35, 40, 41, 41, 47, 48, 49, 50, 53, 53, 55, 56, 58, 68, 69, 72, 73, 77, 80, 83, 87, 96, 98, 100, 108, 112, 120, 135, 136, 137, 149, 150, 157, 164, 168, 170, 175, 186, 188, 190, 202, 205, 213, 215, 215, 217, 220, 223, 227, 235, 240, 248, 248, 255, 262, 271, 291, 291], "ζ = 1/4*": [6, 7, 13, 15, 20, 23, 32, 33, 34, 35, 41, 41, 46, 49, 49, 50, 53, 54, 55, 57, 58, 67, 69, 71, 74, 77, 80, 85, 86, 94, 97, 103, 108, 111, 120, 131, 137, 139, 146, 153, 157, 165, 167, 170, 175, 186, 188, 190, 202, 205, 213, 215, 215, 217, 220, 223, 228, 235, 241, 246, 250, 254, 262, 271, 291, 291], "ζ = 1/2": [10, 11, 14, 14, 24, 24, 25, 33, 35, 35, 38, 41, 47, 49, 49, 50, 53, 54, 54, 58, 59, 67, 69, 71, 76, 76, 80, 86, 86, 91, 97, 105, 108, 109, 120, 129, 137, 141, 145, 154, 157, 166, 166, 171, 175, 186, 188, 190, 202, 204, 214, 214, 215, 217, 220, 223, 228, 234, 241, 246, 252, 253, 262, 271, 291, 291]}}, "density_of_states": {"bin_width_cm-1": 20, "percent_of_modes": [1, 8, 19, 9, 7, 5, 7, 4, 8, 9, 10, 5, 5, 4, 1]}, "mean_frequency_cm-1": 131, "mean_frequency_by_element_cm-1": {"Pb": 60, "Bi": 76, "S": 185}, "debye_temperature_of_the_mean_frequency_K": 252, "widest_gap_cm-1": 0, "zero_point_energy_meV_per_atom": 24.4, "vibrational_free_energy_meV_per_atom": {"50 K": 23, "100 K": 16, "200 K": -11, "298 K": -50, "600 K": -211, "1000 K": -484}, "vibrational_entropy_J_per_K_mol_atoms": {"50 K": 8.2, "100 K": 18.3, "200 K": 32.7, "298 K": 42.1, "600 K": 59.1, "1000 K": 71.8}, "isochoric_heat_capacity_J_per_K_mol_atoms": {"50 K": 11.1, "100 K": 18.2, "200 K": 22.7, "298 K": 23.9, "600 K": 24.7, "1000 K": 24.8}, "isochoric_specific_heat_at_298_K_J_per_g_K": 0.213, "mean_on_site_force_constant_N_per_m": {"Pb": 58, "Bi": 94, "S": 70}, "rms_displacement_along_one_axis_at_298_K_Å": null, "rms_displacement_along_one_axis_at_0_K_Å": null, "rms_displacement_by_axis_at_298_K_Å": null}, "ground_state": {"method": "r²SCAN+rVV10", "program": "dft", "energy_above_hull_meV_per_atom": 4, "magnetic_order": "none"}, "notes_on_the_results": {"notes": ["No mode is imaginary at the wavevectors that were calculated. Between them the interpolation dips to 10i cm⁻¹ in a few modes, which is probably its own error.", "The optical frequencies at Γ are without the shift of the longitudinal modes, which takes none above the highest.", "The zone's boundary is listed only where a wave doubles the cell. The softest mode there has 58% of its kinetic energy on Pb, 29% on Bi and 13% on S, and moves the atoms mostly along b.", "The spectrum has no gap wider than 6 cm⁻¹.", "The displacements are unsettled and may be far off, and the sums at 50 to 200 K are less sure than the rest, since they rest on the longest waves, which the interpolation makes too soft."]}, "run_times": {"this_property": ["r²SCAN+rVV10 single point, 186 runs: from 26 s (22 atoms, 120 k-points) to 3.8 min (44 atoms, 60 k-points) on 16 vCPUs (AMD EPYC), summing to 5.4 h.", "r²SCAN DFPT permittivity and Born charges with their ground state (22 atoms, 80 k-points, further k-points of its own for the field's response): 3.5 min on 16 vCPUs (AMD EPYC).", "phonopy, phonon spectrum and thermal properties from given force constants (22 atoms): 7 s on 4 vCPUs (AMD EPYC).", "phonopy, phonon density of states from given force constants (22 atoms): 3 s on 4 vCPUs (AMD EPYC).", "phonopy, phonon dispersion from given force constants (22 atoms): 2 s on 4 vCPUs (AMD EPYC).", "Together these used 87 vCPU-hours."]}}